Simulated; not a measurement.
{"material": "amorphous Si₂₂Se₆₈S₁₀", "family": "selector and phase-change alloys", "design": {"base": "Se", "second": "S", "second_percent": 10, "third": "Si", "third_percent": 22, "fourth": null, "fourth_percent": 0}, "nominal_atomic_percent": {"S": 10.0, "Se": 68.0, "Si": 22.0}, "method": "One cell of this glass, which learned potentials quenched from the melt and DFT then relaxed. One cell's values scatter about the glass's. The melts were cooled under a load, which was chosen to bring six trial glasses near their measured densities. So fast a quench leaves more disorder than a real glass has, and the composition may really crystallise or unmix. VASP then calculated the cells in r²SCAN+rVV10 at one k-point, without spin. A cell counts as relaxed if no force is over 0.15 eV/Å. A learned potential proposes how the ions follow a strain or a field, and directions in which it slides are pinned. That can leave one cell's modulus a fifth too high. The moduli are Voigt's averages, an upper bound. Neighbours are counted within 0.4 Å of the sum of their covalent radii but not across four-membered rings, and their means are over the atoms. The mean bond length averages each kind of bond's median. The formation energy is from the elements' crystals and molecules, whose runs had their own cutoff and k-meshes, with no correction. The electrons' responses are plain r²SCAN's. The spectrum is of independent electrons on a finer mesh, with the empty bands raised by HSE06's shift. Tauc's line is fitted where α is 100,000 to 400,000 per cm. The index is at 1550 nm, from that spectrum alone. The index leaves out the defects' absorption, below the Tauc gap or under 0.25 eV in r²SCAN. A nearly gapless cell's index can be a fifth from the others'.", "check_against_measurements": {"summary": "Against measurements on chalcogenide films and glasses, this method's mean error, and its root-mean-square error in a change, were: density 3% low and 4% (32 cases, and 1 with no value); Young's modulus 14% low and 20% (32 cases); index 7% high and 11% (18 cases); dielectric constant κ 4% high and 24% (8 cases, and 2 with no value); Tauc gap 22% low and 29% (27 cases). Over amorphous materials of all sorts, they were 1% high and 2% for 50 bond lengths, and 1% high and 13% for 53 coordination numbers. Between like materials the Tauc gap did no better than predicting no change. There were too few cases to judge dielectric constant κ. No formation energy or thermal conductivity was compared.", "properties": {"density": {"bar": "met", "least_change_taken_as_resolved": "10%"}, "Young's modulus": {"bar": "missed, with an error in a change of 20%, against a bar of 13% and 44% for predicting no change", "least_change_taken_as_resolved": "22%"}, "refractive index": {"bar": "missed, with an error in a change of 11%, against a bar of 3.5% and 22% for predicting no change", "least_change_taken_as_resolved": "13%"}, "mean bond length": {"bar": "missed, with an error in a change of 2.7% among films, against a bar of 2% and 22% for predicting no change", "least_change_taken_as_resolved": "4%"}, "mean coordination number": {"bar": "missed, with an error in a change of 13% (15% among films), against a bar of 10% and 69% for predicting no change", "least_change_taken_as_resolved": "17%"}}, "failed": {"Tauc gap, between like materials": "an error in a change of 29%, against a bar of 9% and 24% for predicting no change"}}, "atoms_in_the_cell": {"S": 10, "Se": 68, "Si": 22}, "density_g_per_cm3": 3.44, "youngs_modulus_gpa": 11.39, "mean_coordination": 2.44, "mean_bond_length_angstrom": 2.285, "formation_energy_ev_per_atom": -0.281, "static_dielectric_constant": 6.234, "refractive_index": 2.213, "tauc_gap_ev": 1.821, "bulk_modulus_gpa": 9.237, "shear_modulus_gpa": 4.4, "electronic_dielectric_constant": 4.969, "hse06_gap_between_levels_at_gamma_ev": 2.216, "failures": [], "structure_from_the_learned_potential": {"cubic_cell_side_angstrom": 14.443, "positions_angstrom": {"S": [[8.304, 13.738, 6.362], [5.906, 3.04, 1.269], [5.039, 14.109, 3.486], [0.5, 8.322, 6.294], [10.652, 7.248, 0.056], [9.156, 4.293, 1.446], [1.919, 10.998, 10.22], [6.867, 2.256, 4.894], [12.955, 3.503, 9.876], [4.989, 14.425, 6.828]], "Se": [[4.331, 0.493, 10.131], [7.418, 2.142, 8.543], [2.207, 12.762, 1.592], [10.692, 1.167, 10.827], [11.287, 2.008, 0.049], [9.71, 14.379, 3.028], [12.789, 11.105, 11.06], [4.018, 3.356, 7.669], [12.817, 7.113, 11.161], [5.029, 5.585, 9.703], [7.103, 6.176, 13.975], [10.25, 13.912, 12.352], [13.329, 14.213, 2.588], [2.018, 8.858, 9.526], [13.803, 5.003, 13.894], [5.898, 9.092, 8.511], [1.398, 8.932, 14.419], [3.527, 6.794, 6.005], [3.761, 3.837, 10.778], [5.606, 10.107, 6.414], [0.444, 4.846, 5.213], [11.617, 9.572, 8.306], [4.999, 7.262, 11.285], [13.783, 10.917, 3.712], [4.208, 0.639, 13.935], [3.28, 2.592, 4.89], [10.097, 6.128, 3.693], [10.385, 6.079, 8.532], [2.517, 1.98, 2.638], [2.088, 5.749, 2.018], [11.94, 14.21, 13.927], [3.964, 7.832, 0.227], [10.857, 7.866, 5.153], [9.608, 8.467, 11.305], [0.021, 11.746, 9.506], [0.617, 1.537, 14.408], [0.338, 1.929, 7.49], [4.868, 9.617, 13.482], [10.138, 2.122, 5.905], [3.993, 4.28, 13.079], [13.42, 9.784, 14.414], [7.383, 11.552, 11.014], [7.116, 2.259, 12.18], [2.67, 7.775, 11.458], [2.467, 9.392, 3.322], [6.533, 11.408, 1.654], [12.85, 5.0, 6.427], [7.811, 13.674, 10.031], [11.815, 13.072, 5.86], [10.116, 4.78, 12.26], [9.256, 9.57, 7.878], [13.304, 3.64, 2.599], [5.709, 13.412, 13.109], [11.759, 0.176, 8.967], [1.707, 13.582, 4.965], [1.058, 2.29, 12.231], [7.017, 9.988, 14.295], [13.727, 11.697, 13.143], [0.365, 0.428, 10.97], [10.204, 12.094, 2.679], [3.329, 10.636, 6.455], [13.545, 7.476, 2.452], [5.977, 9.804, 3.226], [6.207, 5.805, 3.216], [5.395, 10.832, 10.007], [1.156, 5.565, 8.727], [7.558, 6.465, 6.351], [8.198, 9.176, 3.818]], "Si": [[2.448, 8.737, 5.504], [5.054, 1.144, 5.043], [8.034, 1.424, 6.475], [0.569, 12.776, 3.184], [7.976, 6.902, 4.13], [10.898, 6.932, 12.395], [9.482, 7.473, 6.966], [12.204, 12.555, 3.667], [1.326, 7.914, 2.012], [7.06, 4.823, 1.343], [6.244, 0.292, 11.33], [14.044, 3.998, 8.1], [14.273, 5.462, 1.649], [11.171, 7.855, 9.76], [1.374, 6.376, 6.616], [5.153, 1.572, 8.259], [5.408, 2.575, 13.664], [2.943, 14.267, 3.154], [9.299, 5.608, 14.202], [10.039, 14.37, 5.307], [13.568, 1.503, 9.367], [13.316, 2.977, 0.405]]}}, "structure_relaxed_by_dft": {"cubic_cell_side_angstrom": 14.495, "positions_angstrom": {"S": [[8.107, 13.689, 6.24], [5.944, 2.955, 1.251], [5.084, 14.314, 3.33], [0.604, 8.346, 6.234], [10.575, 7.28, 0.033], [9.151, 4.298, 1.477], [2.243, 11.697, 10.039], [7.031, 2.346, 4.806], [13.248, 3.548, 10.053], [4.872, 0.264, 6.66]], "Se": [[4.44, 0.581, 10.0], [7.569, 2.15, 8.407], [2.14, 12.953, 1.612], [10.771, 1.239, 10.812], [11.194, 1.928, 0.425], [9.727, 13.971, 2.929], [13.277, 11.072, 10.993], [4.153, 3.611, 7.831], [12.821, 7.069, 11.28], [4.94, 4.681, 9.75], [7.086, 6.075, 13.962], [10.315, 14.052, 12.351], [13.281, 14.231, 2.857], [2.43, 9.599, 9.42], [13.641, 4.982, 14.097], [6.152, 8.958, 8.415], [1.134, 9.156, 14.484], [3.642, 6.827, 6.019], [3.187, 3.756, 11.195], [5.753, 10.053, 6.368], [0.58, 4.811, 5.313], [11.703, 9.384, 8.291], [3.425, 7.238, 12.116], [14.073, 10.952, 3.865], [4.195, 0.552, 13.79], [3.59, 2.946, 4.495], [10.158, 5.998, 3.703], [10.474, 5.884, 8.596], [2.444, 2.118, 2.548], [1.981, 5.887, 1.894], [11.902, 14.306, 14.045], [3.929, 8.182, 14.224], [10.927, 7.686, 5.223], [9.571, 8.342, 11.25], [0.153, 12.267, 9.547], [0.449, 1.535, 0.196], [0.61, 1.973, 7.693], [4.65, 10.348, 13.639], [10.279, 1.774, 5.744], [3.982, 4.194, 13.331], [13.327, 10.049, 14.484], [7.699, 11.52, 10.897], [7.143, 2.234, 12.19], [1.6, 8.445, 11.305], [2.574, 9.388, 3.251], [6.86, 11.414, 1.696], [13.028, 4.915, 6.544], [7.871, 13.669, 9.92], [11.593, 12.67, 5.917], [10.183, 4.698, 12.385], [9.302, 9.379, 7.935], [13.262, 3.748, 2.816], [5.778, 13.439, 13.012], [11.953, 0.323, 8.978], [1.849, 13.796, 5.009], [0.688, 2.49, 12.553], [6.923, 10.264, 14.162], [13.726, 11.925, 13.211], [0.473, 0.507, 11.237], [10.468, 11.752, 2.551], [3.466, 10.623, 6.428], [13.51, 7.578, 2.545], [6.153, 9.812, 3.219], [6.231, 5.802, 3.188], [5.721, 10.5, 10.154], [1.257, 5.722, 8.803], [7.638, 6.233, 6.366], [8.291, 9.091, 4.013]], "Si": [[2.553, 8.748, 5.455], [5.172, 1.335, 4.826], [8.124, 1.329, 6.338], [0.604, 12.924, 3.318], [8.053, 6.803, 4.158], [10.862, 6.892, 12.444], [9.545, 7.268, 7.025], [12.294, 12.379, 3.748], [1.203, 8.038, 2.002], [7.057, 4.771, 1.319], [6.33, 0.274, 11.236], [14.283, 4.038, 8.244], [14.205, 5.536, 1.75], [11.208, 7.728, 9.781], [1.475, 6.425, 6.643], [5.312, 1.67, 8.205], [5.438, 2.472, 13.695], [2.965, 14.455, 3.121], [9.296, 5.577, 14.264], [9.947, 14.061, 5.226], [13.808, 1.537, 9.533], [13.192, 2.981, 0.662]]}}, "run_times": ["melt and quench on a learned NEP in LAMMPS, and an anneal on PET-MAD-S 1.6, 6 runs (100 atoms): 788 to 1,282 s each on 4 vCPUs (AMD EPYC, Intel Xeon).", "r²SCAN+rVV10 relaxation in VASP, 6 runs (100 atoms): 530 to 3,357 s each on 16 vCPUs (AMD EPYC).", "r²SCAN response to a field in VASP, 4 runs (100 atoms): 2,093 to 3,296 s each on 16 vCPUs (AMD EPYC).", "r²SCAN+rVV10 force constants in VASP, 4 runs (100 atoms): 604 to 862 s each on 16 vCPUs (AMD EPYC).", "r²SCAN+rVV10 elastic constants in VASP, with no result, 2 runs: 1,270 to 1,525 s each on 16 vCPUs (AMD EPYC).", "HSE06 levels in VASP, 4 runs (100 atoms): 195 to 297 s each on 16 vCPUs (AMD EPYC).", "r²SCAN optical spectrum in VASP, 4 runs (100 atoms): 549 to 1,183 s each on 16 vCPUs (AMD EPYC, Intel Xeon).", "r²SCAN+rVV10 elastic constants in VASP, 4 runs (100 atoms): 845 to 1,813 s each on 16 vCPUs (AMD EPYC, Intel Xeon)."]}